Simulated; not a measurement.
{"formula": "ZnSiP2", "space_group": "I-42d", "property": "point defect", "of": {"defect": "interstitial H"}, "method": {"name": "DD-RSH-CAM supercell at one k-point, with the atoms held where r²SCAN left them after a search in PBEsol, and corrected for its size", "program": "VASP 6.6.1, with our DFT code for the band gap and the permittivities, and pydefect 0.10.1 for the correction", "known_error": "Hydrogen's levels were 0.13 eV from measured ones on average in eight semiconductors."}, "notes": ["Charges from +1 to −1 were calculated, in a supercell of 48 atoms whose images lie 10.0 Å apart. There, at one mean-value k-point, away from Γ, VASP relaxed ten defect structures with PBEsol, and then, with r²SCAN, the best at each charge that the defect held. A relaxation stops, often at its first step in the second functional, once it is predicted to gain under 4 meV more in the first or 8 meV in the second, and that gain is counted. One that runs out of steps may have up to 50 meV left. The size correction (after Kumagai and Oba) uses a static permittivity of 11.2 to 11.3 by axis.", "Only its likeliest places were calculated, so a lower one may have been missed. Only the nearest neighbours are listed, so longer bonds may be left out.", "The remaining notes are on the crystal's structure and ground state.", "The gap in r²SCAN is typically 20 to 30% too narrow, by our tests."], "structure": {"cell": {"a": 5.378, "c": 10.466}, "sites": [["Zn", "4a", 0, 0, 0], ["Si", "4b", 0, 0, 0.5], ["P", "8d", 0.2668, 0.25, 0.125]], "relaxed_in": "r²SCAN", "starting_structure": "a calculated one from the Open Quantum Materials Database"}, "values": {"host_band_gap_eV": 2.03, "stable_charges": [1, -1], "transition_levels": [{"charges": "+1/-1", "above_valence_band_eV": 1.37, "below_conduction_band_eV": 0.66}]}, "ground_state": {"method": "r²SCAN", "program": "our DFT code", "energy_above_hull_meV_per_atom": 0, "magnetic_order": "none"}, "notes_on_the_results": {"notes": ["VASP then ran DD-RSH-CAM on three of the defect's structures and on the perfect cell, with the atoms held. Those are the states that were stable in r²SCAN or might become so, and the hybrid hasn't tested any other charge. The valence-band top is the perfect cell's highest level, moved by r²SCAN's step from its k-point to the true top, and the gap of 2.0 eV is DD-RSH-CAM's by our DFT code. DD-RSH-CAM's share of exact exchange falls from 100% at short range to 10% at long range, which is the inverse of the crystal's electronic permittivity, and is half way between at 0.4 Å.", "As the Fermi level rises through the gap, the defect's charge goes from +1 to −1. (+1/−1) lies 1.37 eV above the valence-band top and 0.66 eV below the conduction-band bottom. It takes more than one electron at once (negative U), and there the charge 0 lies 0.62 eV higher by a hydrogen-like estimate.", "Counting from the valence-band top, the study from r²SCAN's energies, in HSE06's gap of 2.0 eV, has (+1/−1) at 1.33 eV. That puts (+1/−1) 0.66 eV below HSE06's conduction-band bottom.", "At a charge of +1, it has 1 P at 1.39 Å. At a charge of −1, it has 1 Si at 1.56 Å."]}, "run_times": {"this_property": ["Our DFT code, r²SCAN DFPT permittivity and Born charges with their ground state (8 atoms, 5×5×5 k-mesh, further k-points of its own for the field's response): 18 s on 16 vCPUs (AMD EPYC).", "Our DFT code, RPA@r²SCAN dielectric matrix at one q-point with its ground state (8 atoms, 4 k-points, 631 empty bands, 150 eV screening cutoff): 8 s on 16 vCPUs (AMD EPYC).", "Our DFT code, DD-RSH-CAM single point (8 atoms, 75 k-points): 14 s on 16 vCPUs (AMD EPYC).", "Our DFT code, DD-RSH-CAM's screened stand-in single point with band energies (8 atoms, 75 k-points, bands at 2 k-points): 34 s on 16 vCPUs (AMD EPYC).", "Our DFT code, r²SCAN single point (8 atoms, 75 k-points): 4 s on 4 vCPUs (AMD EPYC).", "Our DFT code, HSE06 single point with band energies (8 atoms, 75 k-points, bands at 2 k-points): 25 s on 16 vCPUs (AMD EPYC).", "Our DFT code, r²SCAN single point with band energies (8 atoms, 147 k-points, bands at 4 k-points): 4 s on 4 vCPUs (AMD EPYC).", "Our DFT code, r²SCAN DFPT Γ-point phonons, permittivity and Born charges with their ground state (8 atoms, 5×5×5 k-mesh, further k-points of its own for the field's response): 18 s on 16 vCPUs (AMD EPYC).", "pydefect, finite-size charge corrections, 12 runs: 2 to 3 s each on 4 vCPUs (AMD EPYC), summing to 26 s.", "Its runs, timed or not, include those on the perfect crystal, and the semilocal search for the defect's structures."]}}